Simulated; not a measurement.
{"formula": "Cu10Mn2Fe3Sn5S20", "space_group": "I222", "property": "Mössbauer parameters", "of": {"nucleus": "119Sn"}, "method": {"name": "r²SCAN", "program": "dft", "known_error": "In our tests its isomer shifts missed 27 measured ones by 0.12 mm/s on average, and its splittings were typically a quarter off, and too large for tin(II)."}, "notes": ["The parameters are for atoms at rest. Velocities are for the γ ray of 23.87 keV. The splitting has the sign of eQVzz, for the excited level's tabulated quadrupole moment Q of −132 mb (Stone, IAEA, INDC(NDS)-0833, 2021). A site's number counts its element's sites in the structure's order.", "The hyperfine field rests on the calculated magnetic order, leaves out its orbital and dipolar parts, and isn't given as a value. At Sb in Pd₂MnSb it was 15% too large (Phys. Rev. C 13, OSTI 7362589).", "The isomer shift is against CaSnO₃ or SnO₂, from the density at the nucleus by a straight line that is fitted to the measured shifts of 27 sites. How well it ranks similar crystals hasn't been tested.", "Spin–orbit coupling is left out, which can move the gradients at and beside Sn. In our tests it moved some heavy elements' by next to nothing, and Bi's in Bi₂Se₃ by over half.", "The gradients are those of the magnetic state, whose order, uneven filling of the orbitals or slight distortion can give a site a gradient or an asymmetry that the structure's symmetry forbids.", "Where the asymmetry is near 1, the signs and Vzz's axis say little.", "A range runs over a site's atoms, which the magnetic state makes differ.", "The remaining notes are on the crystal's structure and ground state.", "r²SCAN can choose the wrong magnetic order, or give one to a crystal that really has none."], "caution": "The crystal's structure or ground state is in some doubt; see the notes after the results.", "structure": {"cell": {"a": 5.461, "b": 10.699, "c": 27.311}, "sites": [["Cu", "4g", 0, 0.2492, 0], ["Cu", "8k", 0.0028, 0.2515, 0.5992], ["Cu", "8k", 0.0021, 0.2491, 0.1992], ["Mn", "4i", 0, 0, 0.3002], ["Fe", "2c", 0, 0, 0.5], ["Fe", "4i", 0, 0, 0.0995], ["Sn", "2b", 0.5, 0, 0], ["Sn", "4j", 0, 0.5, 0.0987], ["Sn", "4j", 0, 0.5, 0.3009], ["S", "8k", 0.2387, 0.1322, 0.5473], ["S", "8k", 0.2394, 0.1313, 0.9482], ["S", "8k", 0.2391, 0.1313, 0.1473], ["S", "8k", 0.247, 0.1354, 0.3503], ["S", "8k", 0.248, 0.1357, 0.7496]], "relaxed_in": "r²SCAN", "starting_structure": "a calculated one from the Materials Project"}, "values": {"sites": {"Sn1": {"isomer_shift_mm_per_s": 1.77, "quadrupole_splitting_mm_per_s": -0.11, "Vzz_1e21_V_per_m2": 1.19, "asymmetry": 0.66, "Vzz_axis": "along b", "contact_hyperfine_field_T": null}, "Sn2": {"isomer_shift_mm_per_s": 1.72, "quadrupole_splitting_mm_per_s": -0.06, "Vzz_1e21_V_per_m2": 0.61, "asymmetry": {"from": 0.83, "to": 0.89}, "contact_hyperfine_field_T": null}, "Sn3": {"isomer_shift_mm_per_s": 1.73, "quadrupole_splitting_mm_per_s": -0.09, "Vzz_1e21_V_per_m2": 0.98, "asymmetry": {"from": 0.51, "to": 0.59}, "contact_hyperfine_field_T": null}}, "mean_isomer_shift_mm_per_s": 1.73}, "ground_state": {"method": "r²SCAN", "program": "dft", "energy_above_hull_meV_per_atom": 16, "magnetic_order": "antiferromagnetic"}, "notes_on_the_results": {"notes": ["At Sn1 the calculation gives a contact hyperfine field of zero.", "At Sn2 the calculation gives a contact hyperfine field of zero.", "At Sn3 the calculation gives a contact hyperfine field of zero.", "By Löwdin's projections, Sn1's valence shell holds 1.28 s and 1.96 p electrons, of which the p orbital along the axis of Vzz holds 0.64 electrons, and the two across it 0.66 each on average; Sn2's valence shell holds 1.27 s and 1.96 p electrons, of which the p orbital along the axis of Vzz holds 0.64 electrons, and the two across it 0.66 each on average; Sn3's valence shell holds 1.27 s and 1.96 p electrons, of which the p orbital along the axis of Vzz holds 0.64 electrons, and the two across it 0.66 each on average. These counts move charge from anions to cations, so they compare only between sites with like neighbours, and to about 0.03 electron. In our tests an imbalance of under 0.2 electron followed the gradient poorly. In a few test crystals an s electron was worth about +3.6 mm/s of shift, and a p electron −0.4.", "The remaining notes are on the crystal's structure and ground state.", "Without a U, the gap in r²SCAN of a compound with moments on an open d shell can be several times too narrow."]}, "run_times": {"this_property": ["r²SCAN single point with electric field gradients (80 atoms, 32 k-points, spin-polarised): 12 min on 16 vCPUs (AMD EPYC).", "r²SCAN single point (80 atoms, 32 k-points, spin-polarised): 14 min on 16 vCPUs (AMD EPYC).", "Together these used 7.0 vCPU-hours."]}}